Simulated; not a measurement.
{"formula": "CoTa2O6", "space_group": "P4_2/mnm", "property": "refractive index and optical absorption", "method": {"name": "r²SCAN+U by independent particles, moved to HSE06's gap, without excitons, local fields, phonons or spin–orbit coupling", "program": "dft", "known_error": "We have no test on magnets, and in our tests on 54 other crystals with direct gaps over 1.2 eV, it missed the refractive index measured below the gap by 3% on average."}, "notes": ["In a magnet one shift for all transitions is crude, and those within an ion's own shell, which colour many such crystals, are missing.", "The onsets share the error of HSE06's gap. In our tests on 44 magnetic insulators of 3d metals, HSE06 missed the measured gap, mostly an edge of absorption, by 0.7 eV on average, and was usually too wide.", "The remaining notes are on the crystal's structure and ground state.", "In our tests on oxides, the gap in r²SCAN with a U missed measured ones by 0.5 eV on average, and was about as often too wide as too narrow.", "r²SCAN+U can choose the wrong magnetic order, or give one to a crystal that really has none."], "caution": "Some of these results are doubtful; see the notes after them.", "structure": {"cell": {"a": 4.749, "c": 9.162}, "sites": [["Co", "2a", 0, 0, 0], ["Ta", "4e", 0, 0, 0.331], ["O", "4f", 0.3113, 0.3113, 0], ["O", "8j", 0.2954, 0.2954, 0.3231]], "relaxed_in": "r²SCAN+U (U = 2.3 eV on Co)", "starting_structure": "a measured one from the Crystallography Open Database"}, "values": {"refractive_index_at_long_wavelengths": 2.21, "electronic_permittivity": 4.87, "refractive_index_at_589_nm": 2.28, "refractive_index_at_589_nm_by_polarisation": {"across c": 2.26, "along c": 2.33}, "birefringence_at_long_wavelengths": 0.07, "birefringence_at_589_nm": 0.069, "abbe_number": 23, "onset_of_direct_absorption_at_1_per_μm_eV": 3.98, "onset_above_band_gap_eV": 0.04, "onset_of_direct_absorption_at_10_per_μm_eV": 4.49, "direct_absorption_at_589_nm_per_μm": 0, "efficiency_of_an_ideal_solar_cell_0.5_μm_thick_by_direct_absorption_percent": 0.0}, "measured": ["The measured optical gap is 3.22 eV, taking the gap as direct, at an unstated temperature, by diffuse reflectance, on a powder, taken here to be of the form with space group P4_2/mnm (Ma et al., arXiv:2104.07804, 2021).", "A measured optical gap includes the effect of vibrations, which usually narrow it, by as much as 1 eV in the widest gaps. The exciton's binding lowers it too, and only some calculations include that. It can lie above a calculated one where the gap is indirect or forbidden, or where it is read from a Tauc plot, which depends on the kind of transition that is assumed."], "ground_state": {"method": "r²SCAN+U", "program": "dft", "energy_above_hull_meV_per_atom": 0, "magnetic_order": "antiferromagnetic"}, "notes_on_the_results": {"notes": ["Every transition is moved up by 0.80 eV, which makes the least direct gap 3.97 eV, as in HSE06. The band gap in HSE06 is 3.94 eV, and without phonons nothing is absorbed between the two.", "The transition across r²SCAN+U's least direct gap is weak: its Kane energy 2|p|²/m is 0.34 eV, as a mean over polarisations (0.51 across c and 0.00 along c). The first transition at that point whose mean Kane energy is 1 eV or more lies 1.24 eV higher.", "Some polarisation reaches 1 per μm at 3.97 eV, and at 4.24 eV all of them do, a spread of 0.27 eV. By axis, it is first reached at 3.97 eV across c and 4.24 eV along c.", "Up to 11 eV, the mean ε₂, smoothed, has a peak of 6.6 at 5.6 eV.", "The order of its spins splits polarisations that the given structure makes alike, so the spread of the onsets is unsure, and the birefringence may owe something to that order."]}, "run_times": {"this_property": ["HSE06 single point with band energies (36 atoms, 12 k-points, bands at 3 k-points, spin-polarised): 4.8 min on 16 vCPUs (AMD EPYC).", "r²SCAN+U single point with independent-particle optics, 2 runs (36 atoms, 96 k-points, spin-polarised): 2.1 min (1 k-point for the optics, 113 empty bands) and 27 min (155 empty bands) on 16 vCPUs.", "Together these used 9.1 vCPU-hours."]}}